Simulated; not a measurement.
{"formula": "TiNbCr4", "space_group": "F-43m", "property": "Bader charges", "method": {"name": "r²SCAN, with Bader's analysis of the density", "program": "our DFT code", "known_error": "In our tests on over 100 crystals, our DFT code's and VASP's mean charges of an element differed by 0.01 e in the median, and by about 0.3 e at most, in perchlorates, where our DFT code's match a calculation with all the electrons."}, "notes": ["A Bader charge is not an oxidation state: in a salt it's usually smaller, and in an alloy it also counts how the atoms share the space.", "Our own script averages the atoms' charges, and gives any maximum of the density on a bond between two like atoms of a non-metal or metalloid to those atoms.", "Electrons between the atoms, as in an electride, count as an atom's unless the density has a maximum there.", "The remaining notes are on the crystal's structure and ground state.", "r²SCAN puts the magnetic metals Cr, Fe and Co too low in energy beside many of their compounds, so one that has been made can seem unstable, most of all where that element is among its competing phases."], "values": {"mean_charges_e": {"Ti": 1.33, "Nb": 0.69, "Cr": -0.5}, "mean_basin_volumes_Å3": {"Ti": 10.2, "Nb": 15.3, "Cr": 13.9}}, "structure": {"cell": {"a": 6.868}, "sites": [["Ti", "4a", 0, 0, 0], ["Nb", "4c", 0.25, 0.25, 0.25], ["Cr", "16e", 0.6251, 0.6251, 0.6251]], "relaxed_in": "r²SCAN", "starting_structure": "a calculated one from the Alexandria database"}, "ground_state": {"method": "r²SCAN", "program": "our DFT code", "energy_above_hull_meV_per_atom": 92, "magnetic_order": "none"}, "run_times": {"this_property": ["Our DFT code, r²SCAN single point with Bader charges (6 atoms, 10×10×10 k-mesh): 26 s on 4 vCPUs (Intel Xeon)."]}}